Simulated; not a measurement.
{"formula": "Sc2O3", "space_group": "Ia-3", "property": "point defect", "of": {"defect": "Cl on O's site"}, "method": {"name": "HSE06 supercell at one k-point, with the atoms relaxed from where r²SCAN left them after a search in PBEsol, and corrected for its size, with r²SCAN's changes of energy in a larger supercell of 160 atoms", "program": "VASP 6.6.1, with our DFT code for the band gap and the permittivities, and pydefect 0.10.1 for the correction", "known_error": "Twenty donors' levels were 0.13 eV from measured ones on average, but the eight deeper than 0.1 eV were 0.3 off and the worst 1.2; those tests had no larger supercell and no relaxation in the hybrid."}, "notes": ["Only the nearest neighbours are listed, so longer bonds may be left out.", "The remaining notes are on the crystal's structure and ground state.", "The gap in r²SCAN is typically 20 to 30% too narrow, by our tests."], "caution": "Some of these results are doubtful; see the notes after them.", "structure": {"cell": {"a": 9.836}, "sites": [["Sc", "8a", 0, 0, 0], ["Sc", "24d", 0.2859, 0, 0.25], ["O", "48e", 0.0955, 0.1415, 0.6312]], "relaxed_in": "r²SCAN", "starting_structure": "a measured one from the Crystallography Open Database"}, "values": {"host_band_gap_eV": 5.72, "stable_charges": [1, 0, -1], "transition_levels": [{"charges": "+1/0", "above_valence_band_eV": 5.07, "below_conduction_band_eV": 0.64}, {"charges": "0/-1", "above_valence_band_eV": 5.35, "below_conduction_band_eV": 0.37}], "capture_of_a_carrier": {"charge_before": 0, "captures": "hole", "zero_phonon_line_eV": 5.07, "relaxation_energy_eV": 1.11, "mean_phonon_energy_meV": 62, "huang_rhys_factor": 18.0, "classical_barrier_to_nonradiative_capture_eV": 3.52, "emission_peak_if_radiative_eV": 3.96, "emission_width_at_300_K_eV": 0.68}}, "ground_state": {"method": "r²SCAN", "program": "our DFT code", "energy_above_hull_meV_per_atom": 0, "magnetic_order": "none"}, "notes_on_the_results": {"notes": ["Charges from +1 to −1 were calculated, in a supercell of 80 atoms whose images lie 9.8 Å apart. There, at one mean-value k-point, away from Γ, VASP relaxed 13 defect structures with PBEsol, and then, with r²SCAN, the best at each charge that the defect held. A relaxation stops, often at its first step in the second functional, once it is predicted to gain under 4 meV more in the first or 8 meV in the second, and that gain is counted. One that runs out of steps may have up to 50 meV left. The size correction (after Kumagai and Oba) uses a static permittivity of 15.6.", "VASP then relaxed the perfect cell and four of the defect's structures in HSE06, on the same lattice. The perfect cell's atoms moved by up to 0.01 Å, which gained 0.01 eV, and the defect's structures were given the same moves beforehand. The valence-band top is the perfect cell's highest level, moved by r²SCAN's step from its k-point to the true top. The gap of 5.72 eV is HSE06's by our DFT code on r²SCAN's structure, plus the 0.02 eV by which relaxing widened it at the cell's k-point.", "With r²SCAN, VASP also relaxed the states that are stable or nearly so in a larger supercell, of 160 atoms whose images lie 13.9 Å apart, and corrected them likewise. That changed their energies by −0.02 eV at +1, +0.01 eV at 0 and +0.09 eV at −1. HSE06 wasn't run in that cell, and its energies at those charges are given the same changes.", "As the Fermi level rises through the gap, the defect's charge goes from +1 to 0, then −1. (+1/0) lies 5.07 eV above the valence-band top and 0.64 eV below the conduction-band bottom. (0/−1) lies 5.35 eV above the valence-band top and 0.37 eV below the conduction-band bottom.", "Counting from the valence-band top, the study from r²SCAN's energies, in HSE06's gap of 5.70 eV on r²SCAN's structure, has (+1/0) at 4.89 eV; (0/−1) at 5.18 eV.", "At a charge of +1, it has 4 Sc at 2.35 to 2.54 Å and 3 O at 2.66 to 2.85 Å, where O had 4 Sc at 2.08 to 2.16 Å and 3 O at 2.72 to 2.85 Å, and lies 0.3 Å off the site. At a charge of 0, with one unpaired electron and 62% of the atoms' spin on two Sc, it has 4 Sc at 2.36 to 2.53 Å and 4 O at 2.68 to 2.86 Å, where O had 4 Sc at 2.08 to 2.16 Å and 4 O at 2.72 to 2.85 Å, and lies 0.3 Å off the site. At a charge of −1, it has 4 Sc at 2.36 to 2.52 Å and 5 O at 2.69 to 2.88 Å, where O had 4 Sc at 2.08 to 2.16 Å and 4 O at 2.72 to 2.85 Å, and lies 0.3 Å off the site.", "The defect's own relaxation in HSE06 gained 0.00 eV at +1, 0.01 eV at 0 and 0.02 eV at −1.", "At a charge of 0 the defect can capture a hole from the valence-band top, which frees 5.07 eV. The atoms then move, by 2.0 amu^½ Å in mass-weighted distance, and give 1.11 eV to phonons, so the emission peaks at 3.96 eV. Of that relaxation, 0.23 eV is the correction for the cell's size, mostly for the ions' polarisation beyond it. The motion and its forces are only those within the cell. By the forces that set off that motion, the phonons' mean energy is 62 meV, and so the Huang–Rhys factor is 18. That makes the band 0.62 eV wide at half its height in the cold, and 0.68 eV at 300 K. The two states' parabolas cross 3.5 eV up, which is the classical barrier to capture without light. Any error in HSE06's gap passes into these energies. Stiff modes rule the phonons' mean energy, so the Huang–Rhys factor is a lower bound. In our one test, HSE06 put the emission of C in GaN 0.6 eV too low.", "HSE06 often makes so wide a gap too narrow, by a few tenths of an eV or, in the widest, by over 2 eV, so levels may lie further from one edge or both than is given, and one just inside the true gap may be missed.", "The remaining notes are on the crystal's structure and ground state.", "Only estimates put some other structures of this formula higher, so one may still be lower. They rest partly on a stored DFT result in ABINIT's r²SCAN, shifted by a fit to the scale of our DFT code's r²SCAN, and partly on a structure that a learned potential relaxed, and DFT didn't."]}, "run_times": {"this_property": ["Our DFT code, r²SCAN single point (40 atoms, 3×3×3 k-mesh): 9 s on 4 vCPUs (AMD EPYC).", "Our DFT code, HSE06 single point with band energies (40 atoms, 3×3×3 k-mesh, bands at 3 k-points): 2.1 min on 16 vCPUs (AMD EPYC).", "Our DFT code, r²SCAN single point with band energies (40 atoms, 4×4×4 k-mesh, bands at 4 k-points): 6 s on 16 vCPUs (AMD EPYC).", "Our DFT code, r²SCAN DFPT Γ-point phonons, permittivity and Born charges with their ground state (40 atoms, 3×3×3 k-mesh, further k-points of its own for the field's response): 77 s on 16 vCPUs (AMD EPYC).", "pydefect, finite-size charge corrections, 24 runs: 2 to 4 s each on 4 vCPUs, summing to 66 s.", "Its runs, timed or not, include those on the perfect crystal, and the semilocal search for the defect's structures."]}}